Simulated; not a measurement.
{"formula": "LuPtBi", "space_group": "F-43m", "property": "sound speeds, the Debye temperature, and rough estimates of the thermal conductivity", "method": {"name": "Christoffel's equation for sound, starting from the crystal as relaxed in r²SCAN", "program": "VASP 6.6.1", "run_in": "r²SCAN", "by_quantity": ["Debye temperature, longitudinal speed of sound, transverse speed of sound: r²SCAN, from the elastic constants"], "in_general": "The elastic constants, from strained cells in the ground state's own method, give the speeds and the Debye temperature. Cahill's model gives the conductivity of a glass, and Slack's formula a rough one for the crystal, with no scattering calculated and the anharmonicity guessed from Poisson's ratio. In our test on 51 measured crystals, with r²SCAN's elastic constants, Slack's was typically off by a factor of 2.6, either way. The ground state's own program gives the stresses. Our own scripts fit the elastic constants to them, and apply the published formulas."}, "structure": {"cell": {"a": 6.629}, "sites": [["Lu", "4a", 0, 0, 0], ["Pt", "4c", 0.25, 0.25, 0.25], ["Bi", "4b", 0.5, 0.5, 0.5]], "relaxed_in": "r²SCAN", "starting_structure": "a calculated one from the Materials Project"}, "values": {"longitudinal_sound_speed_of_a_polycrystal_in_km/s": 3.54, "shear_sound_speed_of_a_polycrystal_in_km/s": 1.88, "Debye_mean_of_the_sound_speeds_in_km/s": 2.1, "highest_sound_speed_in_any_direction_in_km/s": 3.57, "lowest_sound_speed_in_any_direction_in_km/s": 1.82, "acoustic_impedance_of_a_polycrystal_in_MRayl": 46.7, "Debye_temperature_from_the_elastic_constants_in_K": 216, "least_lattice_thermal_conductivity_at_300_K_by_Cahill's_model_in_W/(m_K)": 0.47, "lattice_thermal_conductivity_at_300_K_by_Slack's_formula_in_W/(m_K)": null}, "notes_on_the_results": {"notes": ["Sound, from the elastic constants by VASP's r²SCAN: in a polycrystal 3.54 km/s lengthwise and 1.88 in shear, from a bulk modulus of 103 GPa, a shear modulus of 46.5 GPa and a density of 13.21 g/cm³. Its acoustic impedance is 46.7 MRayl.", "The three waves' speeds in km/s are 3.50, 1.92 and 1.92 along a. Over all directions they range from 1.82 to 3.57.", "Debye temperature: 216 K, from a mean speed of 2.10 km/s, which is over the single crystal's directions and weights the slowest waves most.", "Cahill's model gives 0.47 W/(m K) at 300 K for the conductivity that its lattice would have as a glass, which is roughly the least that it could have.", "In r²SCAN it is a metal, whose electrons carry and scatter heat, so Slack's estimate is left out."]}, "run_times": {"this_calculation": ["The learned potential PET-OMat, finite-difference Hessian to precondition DFT's relaxation, 2 runs (3 atoms): 9 s each on 4 vCPUs (AMD EPYC).", "VASP, r²SCAN relaxation in a fixed cell for the elastic constants, 2 runs (3 atoms, 16×16×16 k-mesh, 3 steps): 17 to 20 min each on 16 vCPUs (AMD EPYC).", "Together these used 10 vCPU-hours."]}}